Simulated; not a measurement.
{"formula": "FeGe2", "space_group": "I4/mcm", "property": "Bader charges", "method": {"name": "r²SCAN, with Bader's analysis of the density", "program": "our DFT code", "known_error": "In our tests on over 100 crystals, our DFT code's and VASP's mean charges of an element differed by 0.01 e in the median, and by about 0.3 e at most, in perchlorates, where our DFT code's match a calculation with all the electrons."}, "notes": ["A Bader charge is not an oxidation state: in a salt it's usually smaller, and in an alloy it also counts how the atoms share the space.", "Our own script averages the atoms' charges, and gives any maximum of the density on a bond between two like atoms of a non-metal or metalloid to those atoms.", "Electrons between the atoms, as in an electride, count as an atom's unless the density has a maximum there.", "The remaining notes are on the crystal's structure and ground state.", "r²SCAN puts the magnetic metals Cr, Fe and Co too low in energy beside many of their compounds, so one that has been made can seem unstable, most of all where that element is among its competing phases.", "r²SCAN can give a metal moments that are too large, or that the real one lacks, and can choose the wrong order."], "structure": {"cell": {"a": 5.911, "c": 4.918}, "sites": [["Fe", "4a", 0, 0, 0.25], ["Ge", "8h", 0.1547, 0.6547, 0]], "relaxed_in": "r²SCAN", "starting_structure": "a calculated one from the Materials Project"}, "values": {"mean_charges_e": {"Fe": 0.07, "Ge": -0.03}, "mean_basin_volumes_Å3": {"Fe": 11.4, "Ge": 15.8}}, "ground_state": {"method": "r²SCAN", "program": "our DFT code", "energy_above_hull_meV_per_atom": 130, "magnetic_order": "antiferromagnetic"}, "run_times": {"this_property": ["Our DFT code, r²SCAN single point with Bader charges (12 atoms, 490 k-points, spin-polarised): 36 s on 16 vCPUs (AMD EPYC)."]}}